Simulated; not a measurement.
{"material": "WSeS on WSe₂", "family": "stacked monolayers of transition-metal dichalcogenides", "design": {"first": "WSe2", "second": "WSeS"}, "what": "The band offsets of one monolayer on another. The barrier for an electron is the second sheet's conduction edge less the first's, and for a hole the first's valence edge less the second's. Where a sheet's two faces are of different elements, the one named last faces the other sheet. A polar sheet's free structure may be given either way up. No sheet's stability was tested. Structures are Cartesian, in Å.", "method": "Each free sheet is relaxed in r²SCAN+rVV10 within its structure type, after a rough relaxation in PBEsol. Its band edges against the vacuum are HSE06's, with r²SCAN's shift by spin–orbit coupling. A slightly strained common cell, relaxed in r²SCAN+rVV10, adds the dipole that joining makes. It stands for a twisted or incommensurate stack, on which the spacing and binding depend. The sheets' mixing of states and screening of each other are left out, as are excitons, and an alloy is one ordered cell. All is in VASP, without spin polarisation.", "check_against_measurements": {"summary": "Five measured barriers for electrons, all between dichalcogenides of Mo, W or Pt, were missed by 0.07 eV on average, and the difference between two that share a sheet by 0.13 eV, against 0.29 for predicting no change. Three are differences of excitons' energies that neglect their binding, so are probably too small (Baranowski 2017, Catanzaro 2023, Zhao 2024), one is converted from a valence offset (Li 2021, with Goryca 2019's gaps), and the only one from tunnelling spectra was missed by 0.26 eV (Zhang 2025). No polar sheet, no sheet of Zr, Hf or Pd, and no gap or binding energy was checked.", "properties": {"barrier for electrons": {"bar": "missed, with only five measured junctions and four independent changes, where it asks for six of each (their error in a change was 0.13 eV, against 0.29 for predicting none)", "least_change_taken_as_resolved": "0.3 eV"}}, "failed": {"barrier for holes": "an error in a change of 1.12 eV, against a bar of 0.35 and 1.07 for predicting no change, mostly through three doubtful measurements among nine"}}, "first": {"name": "WSe2", "formula": "WSe2", "structure_type": "trigonal prisms, like MoS₂", "edges_against_the_facing_vacuum_eV": {"r2SCAN": {"valence": -5.308, "conduction": -3.622}, "HSE06": {"valence": -5.493, "conduction": -3.472}, "HSE06_with_spin_orbit_shift": {"valence": -5.248, "conduction": -3.527}}, "edges_in_this_cell's_zone": ["K", "K"], "gap_eV": 1.72, "least_direct_gap_eV": 1.72, "vacuum_rise_from_far_to_facing_side_eV": -0.0, "before_relaxing": {"symbols": ["Se", "W", "Se"], "cell": [[3.3667, 0.0, 0.0], [-1.68335, 2.915648, 0.0], [0.0, 0.0, 17.362545]], "positions": [[-0.0, 1.943765, 7.0], [0.0, 0.0, 8.681272], [-0.0, 1.943765, 10.362545]]}, "relaxed": {"symbols": ["Se", "W", "Se"], "cell": [[3.304491, 0.0, 0.0], [-1.652245, 2.861773, 0.0], [0.0, 0.0, 17.333978]], "positions": [[-0.0, 1.907849, 7.0], [-0.0, 0.0, 8.666989], [-0.0, 1.907849, 10.333978]]}}, "second": {"name": "WSeS", "formula": "WSeS", "structure_type": "trigonal prisms, like MoS₂", "edges_against_the_facing_vacuum_eV": {"r2SCAN": {"valence": -5.966, "conduction": -4.127}, "HSE06": {"valence": -6.168, "conduction": -3.981}, "HSE06_with_spin_orbit_shift": {"valence": -5.938, "conduction": -4.034}}, "edges_in_this_cell's_zone": ["K", "K"], "gap_eV": 1.904, "least_direct_gap_eV": 1.904, "vacuum_rise_from_far_to_facing_side_eV": 0.709, "before_relaxing": {"symbols": ["S", "W", "Se"], "cell": [[3.1702, 0.0, 0.0], [-1.5851, 2.745474, 0.0], [0.0, 0.0, 17.387262]], "positions": [[0.0, 1.830316, 7.0], [0.0, 0.0, 8.583144], [0.0, 1.830316, 10.387262]]}, "relaxed": {"symbols": ["S", "W", "Se"], "cell": [[3.237731, 0.0, 0.0], [-1.618866, 2.803957, 0.0], [0.0, 0.0, 17.230382]], "positions": [[-0.0, 1.869305, 7.0], [-0.0, 0.0, 8.529773], [-0.0, 1.869305, 10.230382]]}}, "alignment": "type II, with electrons in WSeS and holes in WSe₂, 1.26 eV apart", "barriers_from_first_into_second_eV": {"electron": -0.46, "hole": 0.643}, "stack": {"principal_strains": [[-0.01, -0.01], [0.0104, 0.0104]], "spacing_A": 3.473, "rigid_binding_meV_per_A2": 17.62, "rise_of_second_sheet_by_the_dipole_eV": 0.048, "before_relaxing": {"symbols": ["Se", "W", "Se", "Se", "W", "Se", "Se", "W", "Se", "Se", "W", "Se", "Se", "W", "Se", "Se", "W", "Se", "Se", "W", "Se", "S", "W", "Se", "S", "W", "Se", "S", "W", "Se", "S", "W", "Se", "S", "W", "Se", "S", "W", "Se", "S", "W", "Se"], "cell": [[8.654996, 0.0, 0.0], [4.327498, 7.495447, 0.0], [0.0, 0.0, 23.90336]], "positions": [[8.654996, 4.996965, 7.0], [7.418568, 6.424669, 8.666989], [8.654996, 4.996965, 10.333978], [3.09107, 3.926187, 7.0], [10.509638, 5.353891, 8.666989], [3.09107, 3.926187, 10.333978], [6.18214, 2.855409, 7.0], [4.945712, 4.283113, 8.666989], [6.18214, 2.855409, 10.333978], [9.27321, 1.78463, 7.0], [8.036782, 3.212335, 8.666989], [9.27321, 1.78463, 10.333978], [3.709284, 0.713852, 7.0], [2.472856, 2.141556, 8.666989], [3.709284, 0.713852, 10.333978], [11.127852, 7.138521, 7.0], [5.563926, 1.070778, 8.666989], [11.127852, 7.138521, 10.333978], [5.563926, 6.067743, 7.0], [0.0, 0.0, 8.666989], [5.563926, 6.067743, 10.333978], [8.964995, 5.166965, 13.672978], [10.201424, 6.594669, 15.202751], [8.964995, 5.166965, 16.90336], [8.346781, 1.95463, 13.672978], [9.58321, 3.382335, 15.202751], [8.346781, 1.95463, 16.90336], [5.873925, 4.096187, 13.672978], [7.110354, 5.523891, 15.202751], [5.873925, 4.096187, 16.90336], [5.255711, 0.883852, 13.672978], [6.49214, 2.311556, 15.202751], [5.255711, 0.883852, 16.90336], [2.782855, 3.025409, 13.672978], [4.019284, 4.453113, 15.202751], [2.782855, 3.025409, 16.90336], [6.492139, 7.308521, 13.672978], [3.40107, 1.240778, 15.202751], [6.492139, 7.308521, 16.90336], [12.056065, 6.237743, 13.672978], [0.31, 0.17, 15.202751], [12.056065, 6.237743, 16.90336]]}, "relaxed": {"symbols": ["Se", "W", "Se", "Se", "W", "Se", "Se", "W", "Se", "Se", "W", "Se", "Se", "W", "Se", "Se", "W", "Se", "Se", "W", "Se", "S", "W", "Se", "S", "W", "Se", "S", "W", "Se", "S", "W", "Se", "S", "W", "Se", "S", "W", "Se", "S", "W", "Se"], "cell": [[8.654996, 0.0, 0.0], [4.327498, 7.495447, 0.0], [0.0, 0.0, 24.040018]], "positions": [[8.654944, 4.99697, 7.000234], [7.416919, 6.42573, 8.679508], [8.652883, 4.995763, 10.352758], [3.090951, 3.926332, 7.000242], [10.510331, 5.35486, 8.678826], [3.091988, 3.928579, 10.358782], [6.182281, 2.855592, 7.00039], [4.94649, 4.283745, 8.680135], [6.182393, 2.852971, 10.361245], [9.273138, 1.784687, 7.0], [8.0366, 3.210439, 8.678701], [9.2763, 1.784646, 10.35872], [3.709231, 0.713734, 7.000458], [2.473322, 2.141774, 8.679389], [3.709601, 0.714472, 10.362277], [11.127864, 7.138286, 7.000161], [5.563806, 1.07045, 8.679482], [11.12567, 7.140095, 10.361111], [5.56405, 6.067844, 7.000246], [7.7e-05, -0.000579, 8.679548], [5.563651, 6.066848, 10.362214], [8.967326, 5.168135, 13.838279], [10.201914, 6.595472, 15.351371], [8.965611, 5.167074, 17.040018], [8.342628, 1.956125, 13.833873], [9.58312, 3.381844, 15.351606], [8.347075, 1.954718, 17.039788], [5.87266, 4.097392, 13.83076], [7.110058, 5.524805, 15.350779], [5.87405, 4.096477, 17.039524], [5.257362, 0.883997, 13.8291], [6.491325, 2.311423, 15.351574], [5.256133, 0.883347, 17.03945], [2.782107, 3.022413, 13.833314], [4.018878, 4.45276, 15.350614], [2.782708, 3.025799, 17.039796], [6.493348, 7.309426, 13.829777], [3.401593, 1.239844, 15.350223], [6.492047, 7.308696, 17.039276], [12.056777, 6.235333, 13.830034], [0.310065, 0.169956, 15.34963], [12.055584, 6.237636, 17.03896]]}}, "run_times": ["r²SCAN+rVV10 relaxation of a free sheet in VASP, on 10×10 k-points, 2 runs (3 atoms): 314 to 328 s each on 16 vCPUs (Intel Xeon).", "r²SCAN and HSE06 bands of a free sheet in VASP, on 18×18 k-points, 2 runs (3 atoms): 209 to 591 s each on 16 vCPUs (AMD EPYC, Intel Xeon).", "r²SCAN bands of a free sheet with spin–orbit coupling in VASP, on 36×36 k-points, 2 runs (3 atoms): 524 to 575 s each on 16 vCPUs (AMD EPYC).", "r²SCAN+rVV10 search for the stack's spacing in VASP, on 3×3 k-points (42 atoms): 1,345 s on 16 vCPUs (AMD EPYC).", "r²SCAN+rVV10 relaxation of the stack in VASP, on 3×3 k-points (42 atoms): 1,326 s on 16 vCPUs (Intel Xeon).", "r²SCAN+rVV10 energy and dipole of the stack in VASP, on 3×3 k-points (42 atoms): 581 s on 16 vCPUs (AMD EPYC).", "r²SCAN+rVV10 energy and dipole of the stack's lower sheet in VASP, on 3×3 k-points (21 atoms): 314 s on 16 vCPUs (AMD EPYC).", "r²SCAN+rVV10 energy and dipole of the stack's upper sheet in VASP, on 3×3 k-points (21 atoms): 397 s on 16 vCPUs (AMD EPYC)."]}